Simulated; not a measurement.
{"formula": "Pb4Zr3TiO12", "space_group": "P1", "property": "point defect", "of": {"defect": "Bi on Pb's site", "site": ["Pb", "1a", 0.7277, 0.5178, 0.2364]}, "method": {"name": "r²SCAN supercell at one k-point, searched from several starting structures in PBEsol, corrected for its size, and set against HSE06's band edges", "program": "VASP 6.6.1, with our DFT code for the band edges and the permittivity, and pydefect 0.10.1 for the correction", "known_error": "Twenty donors' levels were 0.15 eV from measured ones on average, but the seven deeper than 0.1 eV were 0.4 off and the worst 1.4; formation energies were 0.5 eV off for Schottky and Frenkel pairs, nearly all in halides, and a like calculation of neutral oxygen vacancies was 0.8 eV off."}, "notes": ["The band edges are HSE06's, by our DFT code, 4.0 eV apart. Aligned by the mean electrostatic potential, HSE06's valence-band top lies 0.44 eV below r²SCAN's, and its conduction-band bottom 0.37 eV above r²SCAN's, whose gap is 3.17 eV with the supercell's settings. These values leave out spin–orbit coupling, which narrows the ground state's gap by 0.10 eV. Unless it is said below, a deep level stays put while those edges move, so its depth changes by that edge's shift.", "No charge more positive than +1 was calculated, so this Bi was never pentavalent, and a level may be missing low in the gap. Only the nearest neighbours are listed, so longer bonds may be left out.", "The remaining notes are on the crystal's structure and ground state.", "In a wide-gap oxide of Ti, V, Nb, Ta, Mo or W, the gap in r²SCAN is typically 0 to 15% below the measured edge of absorption, by our tests.", "With spin–orbit coupling a gap in r²SCAN is usually too narrow, so it needn't be nearer the real one than the gap without."], "caution": "Some of these results are doubtful; see the notes after them.", "structure": {"cell": {"a": 5.81, "b": 5.876, "c": 10.075, "alpha": 73.4, "beta": 90.15, "gamma": 60.12}, "sites": [["Pb", "1a", 0, 0, 0], ["Pb", "1a", 0.2376, 0.5019, 0.7444], ["Pb", "1a", 0.4798, 0.0087, 0.476], ["Pb", "1a", 0.7277, 0.5178, 0.2364], ["Zr", "1a", 0.1369, 0.6946, 0.3721], ["Zr", "1a", 0.6442, 0.6903, 0.8777], ["Zr", "1a", 0.892, 0.1885, 0.6255], ["Ti", "1a", 0.3901, 0.1994, 0.1219], ["O", "1a", 0.0122, 0.8871, 0.5159], ["O", "1a", 0.0321, 0.3847, 0.0228], ["O", "1a", 0.0361, 0.3901, 0.4848], ["O", "1a", 0.2971, 0.8864, 0.7402], ["O", "1a", 0.3059, 0.9024, 0.2602], ["O", "1a", 0.3111, 0.3876, 0.2541], ["O", "1a", 0.5038, 0.9061, 0.0148], ["O", "1a", 0.5144, 0.39, 0.5116], ["O", "1a", 0.5263, 0.3901, -0.0004], ["O", "1a", 0.7748, 0.9036, 0.2382], ["O", "1a", 0.8227, 0.8853, 0.7706], ["O", "1a", 0.82, 0.3858, 0.7708]], "relaxed_in": "r²SCAN", "starting_structure": "a calculated one from the Materials Project"}, "values": {"stable_charges": null, "transition_levels": null, "formation_energy_with_fermi_level_at_valence_band_top_eV": null, "formation_energy_with_fermi_level_in_mid_gap_eV": null}, "ground_state": {"method": "r²SCAN", "program": "our DFT code", "energy_above_hull_meV_per_atom": 35, "magnetic_order": "none"}, "notes_on_the_results": {"notes": ["Charges from +1 to −3 were calculated, in a supercell of 60 atoms whose images lie 10.1 Å apart. There, at one mean-value k-point, away from Γ, VASP relaxed 22 defect structures with PBEsol, and then, with r²SCAN, the best at each charge that the defect held. A relaxation stops, often at its first step in the second functional, once it is predicted to gain under 4 meV more in the first or 8 meV in the second, and that gain is counted. One that runs out of steps may have up to 50 meV left. The size correction (after Kumagai and Oba) uses a static permittivity of 36 to 136 by axis. Of three sites it is on the one that is lowest at a charge of +1, by 0.08 and 0.16 eV in PBEsol. Its other charges were started only there, and on another site its levels may differ. Of the four sites that Pb has, only three were calculated.", "The defect's levels aren't settled, since at a charge of −3 the whole cell rearranged. Started from the same rearrangement, the perfect supercell gains nothing that matters in PBEsol, so the rearrangement is the defect's own, and reaches too far for this cell.", "The study goes on without counting those runs of the defect, so none of the numbers below is settled. As the Fermi level rises through the gap, the defect's charge goes from +1 to 0, then −3. (+1/0) lies 3.30 eV above the valence-band top and 0.67 eV below the conduction-band bottom: its electron traps itself on a single Ti (one with 6 O neighbours). That comes from the closed shell's own orbital, counted from the band edge, which avoids the self-interaction that spreads such a carrier. This level moves with that edge, so HSE06's shift is no part of its depth. (0/−3) lies 3.42 eV above the valence-band top and 0.55 eV below the conduction-band bottom. It takes more than one electron at once (negative U), and there the charge −1 lies 0.07 eV higher and −2 lies 0.30 eV higher. A missing state could only deepen the donor level.", "At a charge of +1, it has 6 O at 2.20 to 2.85 Å, where Pb had 6 O at 2.42 to 2.87 Å. At a charge of −3, it has 2 O at 2.42 to 2.90 Å, where Pb had 6 O at 2.42 to 2.87 Å (of which 4 O are now 3.13 to 3.34 Å away), and lies 0.7 Å off the site. At a charge of 0 the defect has the trapped electron. 85% of its orbital is on one Ti. The Ti's 6 bonds to O, of 1.88 to 2.15 Å, lengthen by between 0.00 and 0.15 Å.", "Formation energy, not settled: −0.04 eV with the Fermi level in mid-gap (−2.02 eV at the valence-band top and −0.38 eV at the conduction-band bottom), under the conditions of growth that favour the defect most, with chemical potentials, counted from the elements at 0 K, of 0.00 eV for Bi and −0.34 eV for Pb, in equilibrium with elemental Bi, solid PbO from the Materials Project, solid PbTiO₃ from the Materials Project and solid Bi₁₂TiO₂₀ from the Materials Project. Where the energy is below zero, the defect would form until it had moved the Fermi level. These energies put the crystal 35 meV per atom above its competing phases of other formulas, so it is taken as level with them, which narrows the chemical potentials' range or fixes them.", "At a charge of −3 the defect can capture a hole from the valence-band top, which frees 3.12 eV. Its luminescence isn't settled, since its levels aren't, so these numbers are only for information. The atoms then move, by 4.8 amu^½ Å in mass-weighted distance, and give 0.81 eV to phonons, so the emission peaks at 2.31 eV. Of that relaxation, 0.30 eV is the correction for the cell's size, mostly for the ions' polarisation beyond it. The motion and its forces are only those within the cell. By the forces that set off that motion, the phonons' mean energy is 43 meV, and so the Huang–Rhys factor is 19. That makes the band 0.44 eV wide at half its height in the cold, and 0.53 eV at 300 K. The two states' parabolas cross 1.6 eV up, which is the classical barrier to capture without light. Any error in HSE06's gap passes into these energies. This capture is at the level (−2/−3), 3.12 eV above the valence-band top and 0.85 eV below the conduction-band bottom. That isn't among the levels above, since the state at a charge of −2 misses being stable by 0.30 eV where it comes nearest. In that state, with one unpaired electron and 62% of the atoms' spin on one Bi, it has 3 O at 2.43 to 2.92 Å, where Pb had 6 O at 2.42 to 2.87 Å (of which 3 O are now 2.98 to 3.33 Å away), and lies 0.5 Å off the site.", "At a charge of −3 at least one starting structure didn't settle, or rearranged the whole cell, and is left out. Spin–orbit coupling is left out, and could move a level in the 6p shell of Bi by half an eV or more, though hardly one in its 6s shell.", "These further numbers aren't settled. Another state at a charge of −3 isn't counted, since the whole cell rearranged. If it is counted, then by r²SCAN's own states, at +1, 0, −1, −2 and −3, without the trapped one, (+1/−3) lies 0.61 eV below the conduction-band bottom.", "Another form of this crystal is 4 meV per atom lower, so this one may be unstable to a distortion that this supercell can't hold."]}, "run_times": {"this_property": ["Our DFT code, r²SCAN single point (20 atoms, 32 k-points): 38 s on 4 vCPUs (Intel Xeon).", "Our DFT code, HSE06 single point with band energies (20 atoms, 24 k-points, bands at 3 k-points): 2.1 min on 16 vCPUs (AMD EPYC).", "Our DFT code, r²SCAN single point with band energies (20 atoms, 75 k-points, bands at 4 k-points): 14 s on 16 vCPUs (AMD EPYC).", "Our DFT code, r²SCAN DFPT Γ-point phonons, permittivity and Born charges with their ground state (20 atoms, 32 k-points, further k-points of its own for the field's response): 1.8 min on 16 vCPUs (AMD EPYC).", "Our DFT code, r²SCAN DFPT Γ-point phonons with their ground state (20 atoms, 140 k-points): 4.0 min on 16 vCPUs (AMD EPYC).", "pydefect, finite-size charge corrections, 34 runs: 2 to 3 s each on 4 vCPUs (AMD EPYC), summing to 76 s.", "Its runs, timed or not, include those on the perfect crystal, and any on an element, but not those behind its hull of competing phases."]}}